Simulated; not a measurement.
{"formula": "BiNiO3", "space_group": "R3", "property": "piezoelectric response", "method": {"name": "r²SCAN+U (U = 2.4 eV on Ni), from the Berry phases and stresses of strained cells, the Born charges and the vibrations at Γ, at 0 K, with those charges from Berry phases, and with the electronic permittivity in HSE06, in its magnetic order", "program": "dft", "known_error": "In our tests of r²SCAN on three crystals like wurtzite, d₃₃ was 2 to 20% from the measured one, and a soft crystal's coefficients, or those whose electrons' and atoms' parts largely cancel, can be much further off; none of those tests was on a magnet."}, "notes": ["Perturbation theory here doesn't take r²SCAN with spin, so the electronic permittivity, on which k² and g rest in part, is HSE06's. In our tests HSE06's electronic permittivity was 5% below the measured one in MnO, and 7 to 25% below PBEsol+U's in four oxides.", "The coefficients are the independent ones of one domain, in Voigt's notation, with x along a and y in the plane of a and b. e is for a held strain, and d for a free crystal. Both change sign in the inverted crystal.", "The values leave out spin–orbit coupling.", "The remaining notes are on the crystal's structure and ground state.", "In our tests on oxides of divalent Mn or Ni, the gap in r²SCAN with a U was mostly too narrow, by up to 1.8 eV.", "r²SCAN+U can choose the wrong magnetic order, or give one to a crystal that really has none."], "caution": "Some of these results are doubtful; see the notes after them.", "structure": {"cell": {"a": 5.439, "c": 14.417}, "sites": [["Bi", "3a", 0, 0, 0], ["Bi", "3a", 0, 0, 0.4866], ["Ni", "3a", 0, 0, 0.205], ["Ni", "3a", 0, 0, 0.7015], ["O", "9b", 0.0343, 0.6861, 0.2758], ["O", "9b", 0.0787, 0.356, 0.7708]], "relaxed_in": "r²SCAN+U (U = 2.4 eV on Ni)", "starting_structure": "a calculated one from the Alexandria database"}, "values": {"largest_longitudinal_e_C_per_m2": 0.91, "largest_longitudinal_d_pC_per_N": 4.9, "largest_shear_d_pC_per_N": 5.8, "size_of_hydrostatic_d_pC_per_N": 6.0, "largest_longitudinal_g_mV_m_per_N": 29.2, "largest_thickness_coupling_k2_percent": 3.0, "largest_shear_thickness_coupling_k2_percent": 1.1, "largest_clamped_film_e31f_C_per_m2": 0.74, "largest_harvesting_figure_GPa": 3.2, "e_C_per_m2": {"e11": 0.16, "e14": -0.15, "e15": -0.24, "e22": -0.23, "e31": 0.65, "e33": 0.91}, "d_pC_per_N": {"d11": 1.2, "d14": -2.4, "d15": -3.2, "d22": -2.0, "d31": 0.5, "d33": 4.9}, "elastic_constants_GPa": {"C11": 244, "C12": 126, "C13": 92.2, "C33": 166, "C44": 66.3, "C14": -3.0, "C15": -5.4}}, "ground_state": {"method": "r²SCAN+U", "program": "dft", "energy_above_hull_meV_per_atom": 37, "magnetic_order": "ferrimagnetic"}, "notes_on_the_results": {"notes": ["Those differ slightly, which adds to the error of any difference between the runs, and can by itself fail a check.", "The longitudinal e is largest in size along c, at +0.91 C/m². Of that, −0.55 comes from the electrons with the atoms held, and +1.46 from the atoms' shifts, to which the vibration at 169 cm⁻¹ (56% Ni, 29% Bi and 15% O, by kinetic energy) gives +0.93.", "A plate's most nearly longitudinal thickness vibration has a coupling k² of up to 3.0%, with the plate's normal along c. Along it, the static permittivity with the cell held is 18.5, and the stiffness against stretching is 166 GPa. A shear thickness vibration's k² is up to 1.1%, with the normal along (x, y, z) = (0.15, 0.48, 0.86). Its motion is along (x, y, z) = (−0.01, 0.78, −0.62), with an e of 0.32 C/m² in size and a stiffness at zero field of 56.8 GPa. The static permittivity along that normal is 18.7.", "In a film that its substrate holds in the plane, the transverse coefficient e₃₁,f, which is the charge on its faces for a stretch in the plane, is up to 0.74 C/m² in size, with the film's normal along (x, y, z) = (−0.06, 0.79, 0.62). With that normal, e₃₁,f is +0.74 C/m² for a stretch along (x, y, z) = (0.63, −0.45, 0.63), against +0.31 for one across that. Of the +0.74, −0.12 comes from the electrons with the atoms held, and +0.86 from the atoms' shifts. The harvesting figure e₃₁,f²/ε is up to 3.2 GPa, with the normal along (x, y, z) = (−0.06, 0.78, 0.62), where the film's relative permittivity is 19.1.", "In size, the largest longitudinal d is 4.9 pC/N, along c. The largest voltage coefficient g of a plate with electrodes on its faces, which is d over the free crystal's permittivity, both along its normal, is 29.2 mV m/N, along c. The largest shear coefficient of any cut is 5.8 pC/N in size, with the field along (x, y, z) = (0.82, 0.18, 0.55), and the shear in the plane normal to the field. The hydrostatic coefficient, which is the polarisation that an equal pressure on all sides gives, is 6.0 pC/N in size. For a field along the polar axis, in whichever sense gives the larger result, the least of the three principal strain coefficients is 0.5 pC/N. That is no further from zero than its error of 0.8 pC/N, so its sign isn't settled.", "For comparison, the crystal was relaxed again and calculated wholly in PBEsol, with a U of 6.2 eV on Ni. Its volume there is 0.1% larger. Its gap on the k-mesh is then 0.71 eV. That gives a largest longitudinal e of 0.94 C/m² and d of 5.2 pC/N. That relaxation, and any run in PBEsol with phonons or Berry phases, count in this record's times, but not in its values.", "The remaining notes are on the crystal's structure and ground state.", "Its opposed Ni moments are equal, as in an antiferromagnet, and it counts as ferrimagnetic only because no symmetry relates their sites."]}, "run_times": {"this_property": ["r²SCAN+U finite-difference Γ-point phonons with their ground state (10 atoms, 6×6×6 k-mesh, spin-polarised): 12 min on 16 vCPUs (AMD EPYC).", "r²SCAN+U single point with Berry-phase polarisation, 21 runs (10 atoms, 7×7×7 k-mesh, spin-polarised): 38 to 97 s each on 16 vCPUs (AMD EPYC), summing to 28 min.", "HSE06 single point (10 atoms, 4×4×4 k-mesh, spin-polarised): 34 s on 16 vCPUs (AMD EPYC).", "HSE06 DFPT permittivity and Born charges with their ground state (10 atoms, 4×4×4 k-mesh, further k-points of its own for the field's response, spin-polarised): 4.0 min on 16 vCPUs (AMD EPYC).", "r²SCAN+U single point with Berry-phase polarisation (10 atoms, 6×6×6 k-mesh, spin-polarised): 28 s on 4 vCPUs (AMD EPYC).", "r²SCAN+U single point with Berry-phase polarisation, 4 runs (10 atoms, 6×6×6 k-mesh, spin-polarised): 18 to 30 s each on 16 vCPUs (AMD EPYC), summing to 1.7 min.", "PBEsol+U single point, 3 runs (10 atoms, spin-polarised): from 14 s (98 k-points) to 39 s (400 k-points) on 4 vCPUs (AMD EPYC), summing to 85 s.", "PBEsol+U relaxation (10 atoms, 162 k-points, spin-polarised, 6 steps): 12 s on 16 vCPUs (AMD EPYC).", "PBEsol+U single point with band energies (10 atoms, 7×7×7 k-mesh, bands at 174 k-points, spin-polarised): 39 s on 16 vCPUs (AMD EPYC).", "PBEsol+U single point with band energies, 2 runs (10 atoms, 7×7×7 k-mesh, spin-polarised): 31 s (bands at 15 k-points) and 37 s (bands at 33 k-points) on 4 vCPUs (AMD EPYC).", "PBEsol+U DFPT Γ-point phonons, permittivity and Born charges with their ground state (10 atoms, 6×6×6 k-mesh, further k-points of its own for the field's response, spin-polarised): 81 s on 16 vCPUs (AMD EPYC).", "PBEsol+U single point with Berry-phase polarisation, 5 runs (10 atoms, 9×9×9 k-mesh, spin-polarised): 15 to 42 s each on 16 vCPUs (AMD EPYC), summing to 2.9 min.", "Together these used 14 vCPU-hours."]}}